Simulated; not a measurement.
{"formula": "Rb5InPb8", "space_group": "R-3m", "property": "surface energy and band edges", "of": {"face": "(0 1 -1 2)", "termination": "Rb (out of RbPb), with Pb (out of RbPb) at 0.68 Å and Rb at 1.16 Å beneath it as cut"}, "method": {"name": "r²SCAN on a slab, with HSE06 for the band edges that are marked so", "program": "dft", "known_error": "In our tests on ten faces, ionisation energies were on average 0.4 eV off in HSE06 and 0.8 in r²SCAN, and up to 1.1 and 1.7 too low (MgO), and seven faces' affinities 0.3 and 0.4 eV off on average, and up to 0.9 and 1.2; the surface energy is untested."}, "notes": ["The cut isn't flat, but goes round some atoms.", "The slab is bare and stoichiometric. A learned potential (PET-OMat) chose its cut and starting positions, from which r²SCAN relaxed it, with its middle held. A reconstruction may have been missed.", "The remaining notes are on the crystal's structure and ground state.", "Without spin–orbit coupling, the gap in r²SCAN of a compound of Pb, Bi or Po can be far wider than the real one, as it is in PbTe and Bi₂Te₃."], "values": {"surface_energy_J_per_m2": 0.19, "ionisation_energy_eV": 2.23, "electron_affinity_eV": 1.93, "ionisation_energy_hse06_eV": 2.28, "electron_affinity_hse06_eV": 1.91, "gap_at_face_eV": 0.3, "tensile_surface_stress_averaged_over_directions_N_per_m": 0.2, "outer_atoms_move_out_from_slab_middle_A": {"Rb": -0.26}}, "structure": {"cell": {"a": 7.095, "c": 38.79}, "sites": [["Rb", "3a", 0, 0, 0], ["Rb", "6c", 0, 0, 0.181], ["Rb", "6c", 0, 0, 0.2798], ["In", "3b", 0, 0, 0.5], ["Pb", "6c", 0, 0, 0.3747], ["Pb", "18h", 0.157, 0.843, 0.5645]], "relaxed_in": "r²SCAN", "starting_structure": "a calculated one from the Materials Cloud three-dimensional crystals database, as copied in the data set Massive Atomic Diversity", "slab": {"atoms": 42, "thickness_A": 17.6, "surface_cell": {"a": 7.09, "b": 13.56, "gamma": 90.0}}}, "ground_state": {"method": "r²SCAN", "program": "dft", "energy_above_hull_meV_per_atom": 0, "magnetic_order": "none"}, "notes_on_the_results": {"notes": ["The cut breaks 18.7 Rb–Pb (3.68 to 4.52 Å) and 4.2 Pb–Pb (3.75 Å) bonds per nm², besides 6.2 Rb–Rb (4.24 to 4.59 Å) and 2.1 Rb–In (4.13 Å) contacts, for the two new faces together.", "The values leave out spin–orbit coupling, which takes the crystal's gap from 0.30 to 0.38 eV, and can move both band edges.", "Another cut of this face gives 0.21 J/m²."]}, "run_times": {"this_property": ["The learned potential PET-OMat, first guess at the structure, which DFT may not use (14 atoms): 8 s on 4 vCPUs (AMD EPYC).", "The learned potential PET-OMat, screening and relaxations of candidate slabs, 3 runs (at most 128 atoms): from 64 s (1 face) to 5.0 min (13 faces) on 16 vCPUs, summing to 7.2 min.", "r²SCAN single point, 5 runs: from 17 s (14 atoms, 48 k-points) to 52 s (28 atoms, 16 k-points, cell with vacuum) on 4 vCPUs (AMD EPYC), summing to 3.2 min.", "r²SCAN single point, 18 runs: from 13 s (28 atoms, 12 k-points, cell with vacuum) to 1.9 min (42 atoms, 32 k-points, cell with vacuum) on 16 vCPUs, summing to 12 min.", "r²SCAN relaxation in a fixed cell, 8 runs (cell with vacuum): from 29 s (28 atoms, 8 k-points, 5 steps) to 2.8 min (84 atoms, 4 k-points, 8 steps) on 16 vCPUs (AMD EPYC), summing to 9.6 min.", "r²SCAN single point with band energies, 4 runs (bands at 14 k-points, cell with vacuum): from 55 s (42 atoms, 12 k-points) to 4.5 min (84 atoms, 6 k-points) on 16 vCPUs (AMD EPYC), summing to 8.5 min.", "r²SCAN single point with band energies (14 atoms, 32 k-points, bands at 1 k-point): 11 s on 4 vCPUs (AMD EPYC).", "HSE06 single point (14 atoms, 32 k-points): 19 s on 32 vCPUs (AMD EPYC).", "HSE06 single point, 4 runs (cell with vacuum): from 87 s (28 atoms, 6 k-points) to 6.2 min (56 atoms, 4 k-points) on 16 vCPUs (AMD EPYC), summing to 11 min.", "Together these used 13 vCPU-hours.", "These runs were for 6 cuts of its faces together."]}}